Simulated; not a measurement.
{"formula": "MoO3", "space_group": "Pnma", "property": "infrared spectrum", "method": {"name": "r²SCAN+rVV10, from the harmonic vibrations at Γ and the Born charges, with the response to a field in r²SCAN", "program": "dft", "known_error": "In our tests of r²SCAN on 200 measured infrared and Raman lines of 41 crystals, half of the frequencies were within 1.6% and nine in ten within 7%, soft ones worst, but no intensity was compared with a measurement."}, "notes": ["By symmetry, the optical modes are 8Ag + 4B1g + 8B2g + 4B3g, seen in Raman spectra alone; 7B1u + 3B2u + 7B3u, seen in infrared spectra alone; and 4Au, seen in neither.", "The lines are at their harmonic, transverse frequencies. Stability away from Γ wasn't calculated. Only some are described one by one, mostly the strongest. Intensities are areas, averaged over directions and for a mole of the formula as it's written. A relative one has the largest as 100, and is null where symmetry forbids the line. Brackets give the direction of the field that is absorbed. Only the main shares of the kinetic energy are given. A line with no motion named may still stretch bonds.", "The remaining notes are on the crystal's structure and ground state.", "A real form can lie above another if it is made at high pressure or temperature. DFT can also misrank two forms, as r²SCAN puts rutile above anatase, and hcp Co above bcc.", "The gap in r²SCAN+rVV10 is typically 20 to 30% too narrow, by our tests."], "caution": "Some of these results are doubtful; see the notes after them.", "values": {"infrared_active_lines": 17, "strongest_line_cm-1": 534, "its_intensity_km_per_mol": 1804, "total_intensity_km_per_mol": 5648, "highest_polar_longitudinal_frequency_cm-1": 1061, "lines": [{"frequency_cm-1": 51, "symmetry": "B1u (∥ c)", "relative_intensity": 0, "raman_active": false, "kinetic_energy": "Mo 67%, O 33%"}, {"frequency_cm-1": 254, "symmetry": "B2u (∥ b)", "relative_intensity": 53, "raman_active": false, "kinetic_energy": "O 71%, Mo 29%"}, {"frequency_cm-1": 335, "symmetry": "B1u (∥ c)", "relative_intensity": 8, "raman_active": false, "kinetic_energy": "O 86%"}, {"frequency_cm-1": 361, "symmetry": "B1u (∥ c)", "relative_intensity": 8, "raman_active": false, "kinetic_energy": "O 91%"}, {"frequency_cm-1": 427, "symmetry": "B3u (∥ a)", "relative_intensity": 13, "raman_active": false, "kinetic_energy": "O 81%, Mo 19%"}, {"frequency_cm-1": 486, "symmetry": "B1u (∥ c)", "relative_intensity": 8, "raman_active": false, "kinetic_energy": "O 84%, Mo 16%"}, {"frequency_cm-1": 534, "symmetry": "B2u (∥ b)", "relative_intensity": 100, "raman_active": false, "kinetic_energy": "O 96%", "motion": "stretches Mo–O"}, {"frequency_cm-1": 788, "symmetry": "B1u (∥ c)", "relative_intensity": 89, "raman_active": false, "kinetic_energy": "O 90%", "motion": "stretches Mo–O"}, {"frequency_cm-1": 1003, "symmetry": "B3u (∥ a)", "relative_intensity": 24, "raman_active": false, "kinetic_energy": "O 88%", "motion": "stretches Mo–O"}, {"frequency_cm-1": 1058, "symmetry": "B2g", "relative_intensity": null, "raman_active": true, "kinetic_energy": "O 85%", "motion": "stretches Mo–O"}], "all_absorbing_lines_cm-1": [51, 60, 193, 234, 254, 272, 335, 345, 361, 366, 427, 486, 534, 781, 788, 1003, 1050], "their_relative_intensities": [0, 0, 3, 0, 53, 0, 8, 4, 8, 0, 13, 8, 100, 4, 89, 24, 0]}, "structure": {"cell": {"a": 13.766, "b": 3.677, "c": 3.907}, "sites": [["Mo", "4c", 0.105, 0.25, 0.0779], ["O", "4c", 0.0889, 0.25, 0.5205], ["O", "4c", 0.2256, 0.25, 0.0345], ["O", "4c", 0.4338, 0.25, 0.4999]], "relaxed_in": "r²SCAN+rVV10", "starting_structure": "a measured one from the Crystallography Open Database"}, "measured": ["The measured highest Raman-active phonon that isn't an LO mode is 996 cm⁻¹, by Raman spectroscopy, on flakes (Sakib et al., arXiv:2309.05574, 2023).", "A measured frequency includes anharmonicity, which a harmonic one leaves out, and a mode that the measurement doesn't see can lie higher."], "ground_state": {"method": "r²SCAN+rVV10", "program": "dft", "energy_above_hull_meV_per_atom": 24, "magnetic_order": "none"}, "notes_on_the_results": {"notes": ["The measured lines, matched by symmetry and order, are as quoted by Ratnaparkhe et al. (arXiv:2103.00043).", "The second strongest line, at 788 cm⁻¹, is 89% as strong as the strongest, so a small error could make them change places.", "The Born charges, as means over directions and each element's atoms, are 6.37 for Mo and −2.12 for O.", "The remaining notes are on the crystal's structure and ground state.", "The crystal lies 24 meV per atom above another structure of this formula, in space group P2_1/c."]}, "run_times": {"this_property": ["r²SCAN+rVV10 finite-difference Γ-point phonons with their ground state (16 atoms, 50 k-points): 2.6 min on 16 vCPUs (AMD EPYC).", "r²SCAN DFPT permittivity and Born charges with their ground state (16 atoms, 50 k-points, 144-point k-mesh for the field's response in a reduced basis): 2.3 min on 16 vCPUs (AMD EPYC).", "Together these used 78 vCPU-minutes."]}}